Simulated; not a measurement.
{"formula": "YZrP", "space_group": "I4/mmm", "property": "relaxed structure and formation energy", "method": {"name": "r²SCAN", "program": "dft", "known_error": "On compounds other than oxides and halides in our tests, it missed measured formation enthalpies by 0.06 eV per atom and volumes by 1.6% on average. Its competing phases and elements may have used any of our builds. Put on one zero, their energies agreed within 0.13 meV per atom in nine of ten, but about one magnetic run in fifty ended in another state."}, "notes": ["A learned potential took the relaxation's first steps, and DFT finished it. No distortion of lower symmetry was looked for, except any that an order of spins or orbitals brings, so the crystal may be unstable against one.", "The hull is built from a list of measured and predicted phases of these elements, in the same method. Most of those were relaxed by a learned potential and then loosely by DFT, which in a few left the potential's cell as it was.", "In our tests the cohesive energies of 22 transition metals missed by 0.4 eV per atom on average, and a compound carries its elements' errors in proportion.", "The states at the Fermi level are averaged over about 0.1 eV.", "The formation energy is relative to hcp Y (ferromagnetic in r²SCAN, unlike the real metal; the moments lower that metal by about 40 meV per Y atom), ω-Zr (lower in r²SCAN than its usual form) and black P (measured enthalpies usually start from red P or else from white P, which lies higher).", "Our list of phases has no other structure of this formula, so none was compared."], "caution": "Some of these results are doubtful; see the notes after them.", "structure": {"cell": {"a": 4.011, "c": 15.608}, "sites": [["Y", "4e", 0, 0, 0.1787], ["Zr", "4c", 0, 0.5, 0], ["P", "4e", 0, 0, 0.3707]], "relaxed_in": "r²SCAN", "before_relaxation": {"source": "a calculated one from the Alexandria database", "space_group": "I4/mmm", "cell": {"a": 4.024, "c": 15.533}, "sites": [["Y", "4e", 0, 0, 0.1783], ["Zr", "4c", 0, 0.5, 0], ["P", "4e", 0, 0, 0.3693]]}}, "values": {"formation_energy_eV_per_atom": -1.182, "energy_above_hull_meV_per_atom": 73, "cohesive_energy_eV_per_atom": 5.58, "band_gap_eV": 0.0, "states_at_fermi_level_per_eV_per_atom": 0.68, "unenhanced_sommerfeld_coefficient_mJ_per_K2_per_mol_of_atoms": 1.6, "density_g_per_cm3": 5.58, "volume_Å3_per_atom": 20.92, "magnetic_order": "ferromagnetic", "kind_of_order_is_decided_in_this_method": false, "net_moment_μB_per_formula_unit": 0.45, "dimensions_of_bonding": 3, "is_polar": false, "nearest_neighbours_Å": {"Zr–Zr": 2.84, "Zr–P": 2.85, "Y–P": 2.94}, "neighbours": {"Y": "5 P (4 at 2.94 and 1 at 3.00 Å), 4 Zr at 3.44 Å and 4 Y at 3.60 Å", "Zr": "4 Zr at 2.84 Å, 4 P at 2.85 Å and 4 Y at 3.44 Å", "P": "4 Zr at 2.85 Å and 5 Y (4 at 2.94 and 1 at 3.00 Å)"}, "lowest_mixture_of_other_formulas": [{"formula": "Y6P5", "space_group": "C2/m", "share_of_atoms": 0.489, "formation_energy_eV_per_atom": -1.709, "structure_is_from": "Alexandria"}, {"formula": "Zr3P", "space_group": "P4_2/n", "share_of_atoms": 0.444, "formation_energy_eV_per_atom": -0.944, "structure_is_from": "the Materials Project"}, {"formula": "Y", "share_of_atoms": 0.067}], "energy_above_that_mixture_meV_per_atom": 73}, "notes_on_the_results": {"notes": ["Through its 5 P, Y shares edges with 8 Y and 4 Zr, and corners with 4 Y (Y–P–Y 150°) and 12 Zr. Through its 4 P, Zr shares edges with 4 Y and 6 Zr, and corners with 12 Y.", "The relaxed crystal is itself among the listed phases, one built by analogy with a form of YZrSb.", "The magnetic order is undecided, since the lowest states are too close to rank with confidence. DFT often gives a metal weak moments that the real one lacks, so this one's may not be real."]}, "run_times": {"relaxation_and_ground_state": ["The learned potential PET-MAD, first guess at the structure, which DFT may not use (6 atoms): 13 s on 4 vCPUs (AMD EPYC).", "r²SCAN single point, 13 runs: from 5 s (6 atoms, 243 k-points, light settings) to 61 s (12 atoms, 144 k-points, spin-polarised, light settings) on 4 vCPUs (AMD EPYC), summing to 5.3 min.", "r²SCAN single point, 3 runs (12 atoms, spin-polarised): from 17 s to 24 s (both of those: 144 k-points, light settings) on 16 vCPUs (AMD EPYC), summing to 61 s.", "r²SCAN relaxation (6 atoms, 400 k-points, spin-polarised, 6 steps): 11 s on 16 vCPUs (AMD EPYC).", "r²SCAN relaxation (6 atoms, 400 k-points, 5 steps): 15 s on 4 vCPUs (AMD EPYC).", "r²SCAN single point with band energies (6 atoms, 784 k-points, bands at 172 k-points, spin-polarised): 12 s on 16 vCPUs (AMD EPYC).", "Together these used 45 vCPU-minutes."]}}